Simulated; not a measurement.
{"formula": "VNiZn", "space_group": "I4mm", "property": "Bader charges", "method": {"name": "r²SCAN, with Bader's analysis of the density", "program": "our DFT code", "known_error": "In our tests on over 100 crystals, our DFT code's and VASP's mean charges of an element differed by 0.01 e in the median, and by about 0.3 e at most, in perchlorates, where our DFT code's match a calculation with all the electrons."}, "notes": ["A Bader charge is not an oxidation state: in a salt it's usually smaller, and in an alloy it also counts how the atoms share the space.", "Our own script averages the atoms' charges, and gives any maximum of the density on a bond between two like atoms of a non-metal or metalloid to those atoms.", "Electrons between the atoms, as in an electride, count as an atom's unless the density has a maximum there."], "caution": "The crystal's structure or ground state is in some doubt; see the notes after the results.", "values": {"mean_charges_e": {"V": 0.75, "Ni": -0.56, "Zn": -0.18}, "mean_basin_volumes_Å3": {"V": 11.1, "Ni": 12.8, "Zn": 13.1}}, "structure": {"cell": {"a": 2.601, "c": 10.939}, "sites": [["V", "2a", 0, 0, 0], ["Ni", "2a", 0, 0, 0.3415], ["Zn", "2a", 0, 0, 0.6847]], "relaxed_in": "r²SCAN", "starting_structure": "a calculated one from the Alexandria database"}, "ground_state": {"method": "r²SCAN", "program": "our DFT code", "energy_above_hull_meV_per_atom": 59, "magnetic_order": "antiferromagnetic"}, "notes_on_the_results": {"notes": ["The remaining notes are on the crystal's structure and ground state.", "Only some starts reach its moments, and DFT often gives such a metal moments that the real one lacks, so this one's may not be real."]}, "run_times": {"this_property": ["Our DFT code, r²SCAN single point with Bader charges (6 atoms, 1,200 k-points, spin-polarised): 3.2 min on 4 vCPUs (Intel Xeon)."]}}